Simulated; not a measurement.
{"formula": "HfS2Br2", "space_group": "P-1", "property": "band gap", "method": {"name": "HSE06, without phonons or spin–orbit coupling, but for the values that name the coupling", "program": "dft", "known_error": "In our tests on 150 semiconductors to which it gave 1 to 4 eV, HSE06 missed the measured gap by 0.3 eV on average, and was up to about 1 eV too narrow in ionic ones."}, "notes": ["HSE06's band edges were sought on its k-mesh, at points where the ground state's bands lie at or near their edges, and where its own levels pointed to a narrower gap. So a place that symmetry doesn't fix is usually taken from those bands, and is only rough.", "The change that spin–orbit coupling makes to the gap is from HSE06 made self-consistent with it.", "Coordinates of k are in the reciprocal axes of the conventional cell."], "values": {"band_gap_eV": 2.53, "gap_type": "indirect", "valence_top_at": "near k = (0.42, 0.2, −0.28)", "conduction_bottom_at": "near k = (0.26, 0.2, −0.02)", "least_direct_gap_eV": 2.59, "least_direct_gap_at": "near k = (0.43, 0.26, −0.17)", "band_gap_with_spin_orbit_eV": 2.53, "least_direct_gap_with_spin_orbit_eV": 2.58}, "structure": {"cell": {"a": 6.693, "b": 6.856, "c": 7.193, "alpha": 67.36, "beta": 68.14, "gamma": 60.89}, "sites": [["Hf", "2i", 0.1382, 0.2202, 0.0016], ["S", "2i", 0.0618, 0.583, 0.6925], ["S", "2i", 0.2386, 0.4668, 0.1187], ["Br", "2i", 0.1799, 0.9835, 0.7566], ["Br", "2i", 0.4077, 0.8458, 0.243]], "relaxed_in": "r²SCAN+rVV10", "starting_structure": "a calculated one from the Open Quantum Materials Database"}, "ground_state": {"method": "r²SCAN+rVV10", "program": "dft", "energy_above_hull_meV_per_atom": 18, "band_gap_eV": 1.88, "band_gap_with_spin_orbit_eV": 1.87, "magnetic_order": "none"}, "run_times": {"this_property": ["HSE06 single point with band energies, 2 runs (10 atoms): 12 s (3×3×3 k-mesh, bands at 3 k-points) and 37 s (48 k-points, bands at 7 k-points) on 16 vCPUs.", "HSE06+SOC single point with band energies (10 atoms, 3×3×3 k-mesh, bands at 3 k-points): 2.6 min on 16 vCPUs (Intel Xeon).", "Together these used 55 vCPU-minutes."]}}